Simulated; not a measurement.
{"property": "hyperfine couplings of a paramagnetic defect, as ESR and ENDOR would see them", "host": "bulk hexagonal BN", "formula": "BN", "defect": "Be on a site of B", "symbol": "Be_B", "charge": 0, "spin_S": "1/2", "method": "Every coupling is calculated by DFT, and not measured, in the plane-wave PAW program VASP 6.6.1 (a patched build), with the tensors as in Szász, Hornos, Marsman and Gali (Phys. Rev. B 88, 075202). Each is under its method's name: the screened hybrid HSE06; DD-PBE0, an unscreened hybrid with a share of 1/ε∞ = 0.262 of exact exchange (with ε∞ from r²SCAN in our DFT code); the meta-GGA r²SCAN; or the GGA PBEsol. With less exact exchange a trapped carrier tends to spread further. The cell has 168 sites, on the measured lattice (Wyckoff, Crystal Structures, volume 1, 1963), with the Γ point alone, a cutoff of 400 eV and the PAW files B, Be_sv and N. The starting structure and the spin came from an earlier search over sites, shapes and spins, in r²SCAN and HSE06 in our DFT code. HSE06 relaxed it at that spin, aiming at forces under 0.05 eV/Å. Each method was then made self-consistent at that one structure and spin, from HSE06's orbitals. The contact term includes VASP's perturbative term for the core's polarisation at B and N, which VASP finds with a GGA's potential in every method. The calculation is scalar-relativistic, with no spin–orbit coupling, and so has no g shift and no orbital term. It has no vibrations either. Nuclear spins, moments and abundances are from EasySpin's table, after Stone (IAEA INDC(NDS)-0658 and 0650).", "lab_check": "For nuclei other than transition-metal guests' own, the method passed its check against 73 measured couplings of 45 centres: HSE06's median error in a coupling's size was 7%, with 65 within 30%. DD-PBE0's was 7%, r²SCAN's 10% and PBEsol's 19%. HSE06's median error in 16 measured quadrupole couplings' sizes was 8%, and 58 of 71 centres had the point group of their source's model. Signs weren't checked, and many of the measured values were read from abstracts or from others' tables. Another 8 measured centres have no finished calculation.", "known_error": "In tests in HSE06 on a few centres, the largest coupling of the atom with the most spin changed by up to 7% in a cell twice as large (5 centres, in SiC, AlN, Si₃N₄ and HfO₂), by up to 3% with a higher cutoff and finer grids (9 centres), and by under 1% when relaxed further (10). In the first two of those tests, weaker couplings changed by up to 11% and 6%. All of those were at the Γ point. For five more centres in smaller cells of InGaZnO₄, In₂O₃ and ZnO, three of them at a mean-value point, the higher cutoff and finer grids changed none by over 4%. In narrower gaps the spin reaches further, and the errors are larger: for Se⁺ in Si, in PBEsol, 512 sites on a mesh changed the nearest Si's coupling by about 20%, and a weaker one by over a factor of two. Each PAW file was tested on a few small radicals or free ions, against all-electron X2C in PySCF in the same functional, with the coupling's operator by our own code. Each isotope below has VASP's error in a for the worst test with s-like spin, and for the worst with pure p or d spin, whose a comes from polarisation alone, where there was such a test. Those errors are percentages of the all-electron HSE06 value, and a positive one lies on the side away from zero. With p or d spin, much of r²SCAN's and PBEsol's difference from HSE06 in a is this error in the core's treatment, so b and the atoms' spins compare the functionals more fairly. The field gradients weren't tested in that way. Quadrupole couplings of B, Zn, Ga, Ge and In may be somewhat off. Searching 61 defects again, with three times the random moves, found a lower state at 7 of their 183 stable charges (4%).", "definitions": "Couplings are for H = S·A·I, with the state's whole spin S, and include the sign of the isotope's magnetic moment. The isotropic part a is the contact term. The axial part b is half of the dipolar principal value of largest size, so an axial tensor has a + 2b along its axis and a − b across it. At g = 2, 28.0 MHz splits a line by 1 mT. Vzz is the electric field gradient's principal value of largest size, and η is |Vxx − Vyy|/|Vzz|. In the methods other than HSE06, b and Vzz are from the principal values whose axes lie nearest to HSE06's. An atom's spin is the net spin, in electrons, of all the space that is nearer to it than to any other atom, so a vacancy's is shared among its neighbours. The parts by angular momentum are those within its PAW sphere, which misses much of a diffuse orbital and can take in some of a neighbour's. Places are in Å from the defect's middle. They and the axes are in the Cartesian frame of the primitive cell below. A small v is a vacancy.", "notes": ["The quadrupole coupling of Be may be somewhat too large, through its PAW file.", "In r²SCAN the a of Be is a little rough. "], "structure_in_HSE06": {"in_words": "One Be lies on a 3-fold site of B, with 3 N at 1.54 to 1.58 Å.", "atoms_as_element_x_y_z_spin": ["Be 0.00 0.00 0.00 -0.01", "N 1.34 -0.75 0.00 0.05", "N -1.34 -0.75 0.00 0.05", "N 0.00 1.58 0.00 0.46"]}, "spin_on_all_atoms_by_element": {"HSE06": {"B": -0.08, "Be": -0.01, "N": 1.09}, "DD-PBE0": {"B": -0.07, "Be": -0.01, "N": 1.08}, "r²SCAN": {"B": -0.08, "Be": -0.01, "N": 1.09}, "PBEsol": {"B": -0.01, "Be": 0.0, "N": 1.01}}, "isotopes": {"⁹Be": {"I": "3/2", "γ/2π_MHz/T": -5.983, "Q_barn": 0.0529, "natural_abundance_percent": 100.0, "tests_on_radicals": {"with s-like spin": {"all_electron_a_in_HSE06_MHz": -180, "VASP's_error_percent": {"HSE06": 0, "r²SCAN": -8, "PBEsol": 1}}, "VASP's_error_in_b_in_HSE06_percent": -4}}, "¹⁴N": {"I": "1", "γ/2π_MHz/T": 3.078, "Q_barn": 0.02044, "natural_abundance_percent": 99.632, "tests_on_radicals": {"with s-like spin": {"all_electron_a_in_HSE06_MHz": 127, "VASP's_error_percent": {"HSE06": 2, "r²SCAN": 13, "PBEsol": 5}}, "with pure p spin": {"all_electron_a_in_HSE06_MHz": 26.2, "VASP's_error_percent": {"HSE06": 6, "r²SCAN": 67, "PBEsol": 22}}, "VASP's_error_in_b_in_HSE06_percent": 3}}, "¹¹B": {"I": "3/2", "γ/2π_MHz/T": 13.663, "Q_barn": 0.04059, "natural_abundance_percent": 80.1, "tests_on_radicals": {"with s-like spin": {"all_electron_a_in_HSE06_MHz": 375, "VASP's_error_percent": {"HSE06": 1, "r²SCAN": 2, "PBEsol": 4}}, "with pure p spin": {"all_electron_a_in_HSE06_MHz": -22.0, "VASP's_error_percent": {"HSE06": 99, "r²SCAN": -81, "PBEsol": 5}}, "VASP's_error_in_b_in_HSE06_percent": 2}}}, "about_the_shells": "No symmetry was imposed on the runs. The approximate point group has those of the crystal's operations that keep the nearby atoms within 0.07 Å (0.2 Å in a flexible network, if its bonds match), and the main spins and their couplings within 15%, in HSE06 or on a mesh if one was run. Spins and tensors are averaged over it, since the supercell and its k-point often have less symmetry than the defect. Where they split like nuclei by more than that, the group found is too low. A shell is the nuclei of one element that lie about as far from the defect's middle and whose principal values match within about 5% of the largest, by symmetry or by chance. Its values are their mean, and its place, neighbours and axis are those of one of them. Only the defect's own atoms, those with the most spin and the most strongly coupled are given, and none that lies nearly as close to the defect's image in the next cell. The values are for one frozen structure, whose spin can be gathered on fewer atoms than ESR finds. A real centre that hops or tunnels between like distortions shows their average, and one on another of the host's sites may differ.", "approximate_point_group": "C2v", "shells": [{"nucleus": "⁹Be", "count": 1, "role": "the defect's own", "place_Å": "0.00 0.00 0.00", "from_the_nearest_atom_with_the_most_spin_Å": 1.58, "neighbours": "3 N at 1.54 to 1.58 Å", "spin_on_each_atom": {"HSE06": -0.009, "DD-PBE0": -0.009, "r²SCAN": -0.007, "PBEsol": -0.002}, "spin_in_its_sphere_in_HSE06": {"s": -0.003, "p": -0.011}, "isotropic_a_MHz": {"HSE06": 3.96, "DD-PBE0": 4.03, "r²SCAN": 3.46, "PBEsol": 2.29}, "axial_b_MHz": {"HSE06": -0.87, "DD-PBE0": -0.92, "r²SCAN": -0.62, "PBEsol": -0.47}, "principal_values_in_HSE06_MHz": [5.08, 4.6, 2.22], "axis_of_b_in_HSE06": "0.00 1.00 0.00", "quadrupole_coupling_eQVzz/h_MHz": {"HSE06": 2.41, "DD-PBE0": 2.41, "r²SCAN": 2.33, "PBEsol": 2.39}, "η_in_HSE06": 0.26}, {"nucleus": "¹⁴N", "count": 1, "role": "the one with the most spin in HSE06", "place_Å": "0.00 1.58 0.00", "neighbours": "2 B at 1.44 Å and 1 Be at 1.58 Å", "spin_on_each_atom": {"HSE06": 0.459, "DD-PBE0": 0.486, "r²SCAN": 0.332, "PBEsol": 0.25}, "spin_in_its_sphere_in_HSE06": {"s": 0.011, "p": 0.307}, "isotropic_a_MHz": {"HSE06": 14.3, "DD-PBE0": 14.5, "r²SCAN": 18.8, "PBEsol": 4.94}, "core's_part_of_a_in_HSE06_MHz": -22.2, "axial_b_MHz": {"HSE06": 22.7, "DD-PBE0": 24.0, "r²SCAN": 16.6, "PBEsol": 12.1}, "principal_values_in_HSE06_MHz": [59.7, -8.43, -8.35], "axis_of_b_in_HSE06": "0.00 0.00 1.00", "quadrupole_coupling_eQVzz/h_MHz": {"HSE06": 4.47, "DD-PBE0": 4.67, "r²SCAN": 3.59, "PBEsol": 3.09}, "η_in_HSE06": 0.72}, {"nucleus": "¹¹B", "count": 2, "place_Å": "-1.28 2.24 -0.01", "from_the_nearest_atom_with_the_most_spin_Å": 1.44, "neighbours": "3 N at 1.44 to 1.45 Å", "spin_on_each_atom": {"HSE06": -0.011, "DD-PBE0": -0.011, "r²SCAN": -0.008, "PBEsol": 0.001}, "spin_in_its_sphere_in_HSE06": {"s": -0.004, "p": -0.015}, "isotropic_a_MHz": {"HSE06": -15.9, "DD-PBE0": -16.7, "r²SCAN": -13.2, "PBEsol": -7.46}, "core's_part_of_a_in_HSE06_MHz": 2.62, "axial_b_MHz": {"HSE06": 2.51, "DD-PBE0": 2.65, "r²SCAN": 1.75, "PBEsol": 1.22}, "principal_values_in_HSE06_MHz": [-19.7, -17.2, -10.9], "axis_of_b_in_HSE06": "0.88 -0.47 0.00", "quadrupole_coupling_eQVzz/h_MHz": {"HSE06": 3.72, "DD-PBE0": 3.74, "r²SCAN": 3.78, "PBEsol": 3.49}, "η_in_HSE06": 0.1}, {"nucleus": "¹⁴N", "count": 1, "place_Å": "0.00 -2.87 0.00", "from_the_nearest_atom_with_the_most_spin_Å": 4.45, "neighbours": "3 B at 1.44 to 1.47 Å", "spin_on_each_atom": {"HSE06": 0.063, "DD-PBE0": 0.056, "r²SCAN": 0.089, "PBEsol": 0.09}, "spin_in_its_sphere_in_HSE06": {"s": 0.002, "p": 0.045}, "isotropic_a_MHz": {"HSE06": 2.65, "DD-PBE0": 2.6, "r²SCAN": 5.44, "PBEsol": 2.15}, "core's_part_of_a_in_HSE06_MHz": -3.37, "axial_b_MHz": {"HSE06": 3.3, "DD-PBE0": 2.94, "r²SCAN": 4.63, "PBEsol": 4.58}, "principal_values_in_HSE06_MHz": [9.25, -0.72, -0.59], "axis_of_b_in_HSE06": "0.00 0.00 1.00", "quadrupole_coupling_eQVzz/h_MHz": {"HSE06": 0.34, "DD-PBE0": 0.27, "r²SCAN": 0.6, "PBEsol": 0.77}, "η_in_HSE06": 0.92}, {"nucleus": "¹⁴N", "count": 2, "place_Å": "1.34 -0.75 0.00", "from_the_nearest_atom_with_the_most_spin_Å": 2.69, "neighbours": "2 B at 1.41 Å and 1 Be at 1.54 Å", "spin_on_each_atom": {"HSE06": 0.054, "DD-PBE0": 0.05, "r²SCAN": 0.067, "PBEsol": 0.064}, "spin_in_its_sphere_in_HSE06": {"s": 0.001, "p": 0.038}, "isotropic_a_MHz": {"HSE06": 1.68, "DD-PBE0": 1.67, "r²SCAN": 3.27, "PBEsol": 0.99}, "core's_part_of_a_in_HSE06_MHz": -2.75, "axial_b_MHz": {"HSE06": 2.71, "DD-PBE0": 2.53, "r²SCAN": 3.3, "PBEsol": 3.06}, "principal_values_in_HSE06_MHz": [7.1, -1.19, -0.87], "axis_of_b_in_HSE06": "0.00 0.00 1.00", "quadrupole_coupling_eQVzz/h_MHz": {"HSE06": -2.25, "DD-PBE0": -2.23, "r²SCAN": -2.41, "PBEsol": -2.34}, "η_in_HSE06": 0.52}, {"nucleus": "¹⁴N", "count": 2, "place_Å": "-1.27 3.68 -0.01", "from_the_nearest_atom_with_the_most_spin_Å": 2.45, "neighbours": "3 B at 1.44 to 1.45 Å", "spin_on_each_atom": {"HSE06": 0.048, "DD-PBE0": 0.049, "r²SCAN": 0.044, "PBEsol": 0.038}, "spin_in_its_sphere_in_HSE06": {"s": 0.001, "p": 0.035}, "isotropic_a_MHz": {"HSE06": 1.89, "DD-PBE0": 1.9, "r²SCAN": 2.49, "PBEsol": 0.7}, "core's_part_of_a_in_HSE06_MHz": -2.65, "axial_b_MHz": {"HSE06": 2.54, "DD-PBE0": 2.57, "r²SCAN": 2.27, "PBEsol": 1.94}, "principal_values_in_HSE06_MHz": [6.97, -0.86, -0.45], "axis_of_b_in_HSE06": "0.00 0.00 1.00", "quadrupole_coupling_eQVzz/h_MHz": {"HSE06": -0.46, "DD-PBE0": -0.45, "r²SCAN": -0.51, "PBEsol": -0.57}, "η_in_HSE06": 0.7}, {"nucleus": "¹⁴N", "count": 1, "place_Å": "0.00 5.82 0.00", "from_the_nearest_atom_with_the_most_spin_Å": 4.24, "neighbours": "3 B at 1.44 to 1.45 Å", "spin_on_each_atom": {"HSE06": 0.043, "DD-PBE0": 0.041, "r²SCAN": 0.052, "PBEsol": 0.054}, "spin_in_its_sphere_in_HSE06": {"s": 0.001, "p": 0.031}, "isotropic_a_MHz": {"HSE06": 1.9, "DD-PBE0": 1.86, "r²SCAN": 3.33, "PBEsol": 1.3}, "core's_part_of_a_in_HSE06_MHz": -2.38, "axial_b_MHz": {"HSE06": 2.32, "DD-PBE0": 2.18, "r²SCAN": 2.77, "PBEsol": 2.78}, "principal_values_in_HSE06_MHz": [6.54, -0.52, -0.33], "axis_of_b_in_HSE06": "0.00 0.00 1.00", "quadrupole_coupling_eQVzz/h_MHz": {"HSE06": 0.28, "DD-PBE0": 0.24, "r²SCAN": 0.41, "PBEsol": 0.59}, "η_in_HSE06": 0.67}, {"nucleus": "¹¹B", "count": 2, "place_Å": "1.28 -2.16 0.00", "from_the_nearest_atom_with_the_most_spin_Å": 3.95, "neighbours": "3 N at 1.41 to 1.47 Å", "spin_on_each_atom": {"HSE06": -0.006, "DD-PBE0": -0.006, "r²SCAN": -0.006, "PBEsol": -0.003}, "spin_in_its_sphere_in_HSE06": {"s": -0.001, "p": -0.006}, "isotropic_a_MHz": {"HSE06": -4.29, "DD-PBE0": -4.1, "r²SCAN": -6.23, "PBEsol": -4.4}, "core's_part_of_a_in_HSE06_MHz": 0.95, "axial_b_MHz": {"HSE06": -0.79, "DD-PBE0": -0.75, "r²SCAN": -0.84, "PBEsol": -0.68}, "principal_values_in_HSE06_MHz": [-5.87, -4.01, -2.98], "axis_of_b_in_HSE06": "0.00 0.00 1.00", "quadrupole_coupling_eQVzz/h_MHz": {"HSE06": 3.7, "DD-PBE0": 3.72, "r²SCAN": 3.74, "PBEsol": 3.45}, "η_in_HSE06": 0.22}], "agreement_between_methods": {"about": "Each is against HSE06. The overlap is 1 − Σ|s − s′|/Σ(|s| + |s′|) over all atoms, and is 1 where their spins are the same. The counts and the mean are over the shells above that have a principal value of 5 MHz or more in HSE06, and the mean is of the changes' sizes, in the principal value whose axis lies nearest to that of HSE06's largest. DD-PBE0 has nearly HSE06's share of exact exchange in this host, so their agreement is little test.", "DD-PBE0": {"overlap_of_the_atoms'_spins": 0.97, "shells_with_the_same_sign_of_a": "8 of 8", "same_strongest_shell": true, "mean_change_in_the_largest_principal_value_percent": 4}, "r²SCAN": {"overlap_of_the_atoms'_spins": 0.86, "shells_with_the_same_sign_of_a": "8 of 8", "same_strongest_shell": true, "mean_change_in_the_largest_principal_value_percent": 27}, "PBEsol": {"overlap_of_the_atoms'_spins": 0.77, "shells_with_the_same_sign_of_a": "8 of 8", "same_strongest_shell": true, "mean_change_in_the_largest_principal_value_percent": 26}}, "host_crystal": {"space_group": "P6_3/mmc", "primitive_cell_Å": ["2.5040 0.0000 0.0000", "-1.2520 2.1685 0.0000", "0.0000 0.0000 6.6610"], "supercell_matrix": [[-2, 3, -1], [-2, 3, 1], [5, 3, -1]], "nearest_image_Å": 12.8}, "run_times": ["a rough start in PBEsol or PBEsol+U, an HSE06 relaxation, and the couplings in HSE06 and then in the three other methods, in VASP (168 atoms): 8,063 s on 16 vCPUs (Intel Xeon)."]}